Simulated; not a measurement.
{"formula": "Cs2RbAgBr5", "space_group": "Cmc2_1", "property": "electric field gradients and quadrupole couplings", "method": {"name": "r²SCAN+rVV10", "program": "dft", "known_error": "In our tests on 74 crystals, 83 quadrupole couplings of various elements lay typically 10% from the measured ones, and within 25% four times in five, though small ones can be far off."}, "notes": ["The gradients are for atoms at rest. Vzz is the tensor's principal value of largest size. A coupling is the size of eQVzz/h, for the isotope's tabulated quadrupole moment Q (Stone, IAEA, INDC(NDS)-0833, 2021). A site's number counts its element's sites in the structure's order."], "caution": "Some of these results are doubtful; see the notes after them.", "values": {"sites": {"Cs1": {"Vzz_1e21_V_per_m2": -2.95, "asymmetry": 0.9, "isotope": "133Cs", "quadrupole_coupling_size_MHz": 0.245, "highest_NQR_line_MHz": 0.048}, "Cs2": {"Vzz_1e21_V_per_m2": 6.08, "asymmetry": 0.31, "isotope": "133Cs", "quadrupole_coupling_size_MHz": 0.504, "highest_NQR_line_MHz": 0.107}, "Rb": {"Vzz_1e21_V_per_m2": -4.46, "asymmetry": 0.94, "isotope": "87Rb", "quadrupole_coupling_size_MHz": 14.4, "highest_NQR_line_MHz": 8.18}, "Ag": {"Vzz_1e21_V_per_m2": 8.37, "asymmetry": 0.64}, "Br1": {"Vzz_1e21_V_per_m2": 51.6, "asymmetry": 0.11, "Vzz_axis": "along a (towards a neighbouring Ag)", "isotope": "79Br", "quadrupole_coupling_size_MHz": 385, "highest_NQR_line_MHz": 193}, "Br2": {"Vzz_1e21_V_per_m2": -4.62, "asymmetry": 0.19, "Vzz_axis": "towards a neighbouring Cs", "isotope": "79Br", "quadrupole_coupling_size_MHz": 34.5, "highest_NQR_line_MHz": 17.3}, "Br3": {"Vzz_1e21_V_per_m2": 29.4, "asymmetry": 0.09, "Vzz_axis": "towards a neighbouring Ag", "isotope": "79Br", "quadrupole_coupling_size_MHz": 220, "highest_NQR_line_MHz": 110}, "Br4": {"Vzz_1e21_V_per_m2": 37.1, "asymmetry": 0.11, "Vzz_axis": "towards a neighbouring Ag", "isotope": "79Br", "quadrupole_coupling_size_MHz": 277, "highest_NQR_line_MHz": 139}, "Br5": {"Vzz_1e21_V_per_m2": 7.71, "asymmetry": 0.66, "Vzz_axis": "towards a neighbouring Ag", "isotope": "79Br", "quadrupole_coupling_size_MHz": 57.6, "highest_NQR_line_MHz": 30.8}}}, "structure": {"cell": {"a": 5.163, "b": 19.662, "c": 12.939}, "sites": [["Cs", "4a", 0, 0.0786, 0], ["Cs", "4a", 0, 0.1957, 0.3448], ["Rb", "4a", 0, 0.141, 0.6288], ["Ag", "4a", 0, 0.5115, 0.272], ["Br", "4a", 0, -0.0128, 0.7593], ["Br", "4a", 0, 0.2546, 0.0434], ["Br", "4a", 0, 0.3808, 0.3072], ["Br", "4a", 0, 0.3716, 0.683], ["Br", "4a", 0, 0.4458, 0.9889]], "relaxed_in": "r²SCAN+rVV10", "starting_structure": "a calculated one from the Alexandria database"}, "ground_state": {"method": "r²SCAN+rVV10", "program": "dft", "energy_above_hull_meV_per_atom": 63, "magnetic_order": "none"}, "notes_on_the_results": {"notes": ["At Br2, a coarser mesh of k-points changes the gradient by 8%.", "By Löwdin's projections, Br1's p orbital along the axis of Vzz holds 1.56 electrons, and the two across it 1.90 each on average; Br3's p orbital along the axis of Vzz holds 1.68 electrons, and the two across it 1.90 each on average; Br4's p orbital along the axis of Vzz holds 1.62 electrons, and the two across it 1.86 each on average. These counts move charge from anions to cations, so they compare only between sites with like neighbours, and to about 0.03 electron. In our tests such counts followed large changes of a gradient, but not always those of about 10%.", "At Cs1, Cs2, Rb and Ag, a coarser mesh of k-points may change the gradient by up to a quarter, or by 0.04 × 10²¹ V/m² where it is small.", "Where the asymmetry is near 1, Vzz's sign and axis say little.", "The remaining notes are on the crystal's structure and ground state.", "The crystal's relaxation moved far from the starting structure.", "By the formula's charges, there are holes on its Ag or its anions, which r²SCAN+rVV10 may spread too far. So the real crystal may have moments or a gap, as most other salts with such holes do in our calculations."]}, "run_times": {"this_property": ["r²SCAN+rVV10 single point with electric field gradients, 2 runs (18 atoms): 58 s (144 k-points) and 73 s (375 k-points) on 16 vCPUs (Intel Xeon).", "r²SCAN+rVV10 single point (18 atoms, 144 k-points): 51 s on 16 vCPUs (Intel Xeon).", "Together these used 49 vCPU-minutes."]}}